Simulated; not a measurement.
{"material": "amorphous Ge₁₃Sb₉Te₇₁Se₇", "nominal_atomic_percent": {"Ge": 13.0, "Sb": 9.0, "Se": 7.0, "Te": 71.0}, "how_its_cells_were_made": "A learned potential (a NEP) cooled 6 melts of about 100 atoms (starting temperature 1200 K) at 0.7 K/ps, under 0.3 GPa, and another, PET-MAD, annealed them. VASP, in r²SCAN+rVV10 without spin, then relaxed each glass's atoms and volume at 0 K. The melts were cooled under a load, which was chosen to bring six trial glasses near their measured densities. So fast a quench leaves more disorder than a real glass has, and the composition may really crystallise or unmix.", "cell": "Number 2 of 6. One cell's values scatter about the glass's.", "atoms_in_the_cell": {"Ge": 13, "Sb": 10, "Se": 7, "Te": 72}, "structure": {"method": "A learned potential's quench, last relaxed in r²SCAN+rVV10 by our DFT code.", "cubic_cell_side_angstrom": 15.345, "positions_angstrom": {"Ge": [[5.87, 12.82, 12.51], [2.24, 5.53, 5.17], [10.27, 4.19, 13.57], [3.22, 0.59, 11.57], [0.54, 4.47, 15.13], [10.67, 5.72, 5.77], [7.52, 12.79, 14.3], [0.58, 15.19, 10.0], [3.21, 10.06, 7.13], [2.71, 2.41, 13.23], [11.25, 2.03, 5.7], [0.68, 8.31, 4.69], [5.1, 10.15, 14.78]], "Sb": [[2.91, 13.91, 6.3], [6.39, 12.26, 7.54], [4.39, 2.31, 5.8], [3.34, 9.59, 11.24], [9.38, 10.7, 11.08], [6.89, 6.18, 7.34], [11.05, 12.78, 7.25], [14.08, 2.94, 8.32], [5.14, 11.73, 3.32], [11.51, 8.88, 3.63]], "Se": [[7.43, 10.55, 15.07], [3.03, 7.86, 5.1], [12.11, 4.04, 4.81], [3.98, 12.01, 13.74], [5.57, 10.17, 6.23], [2.49, 1.14, 9.34], [0.37, 2.58, 13.67]], "Te": [[11.66, 4.34, 11.31], [4.97, 8.14, 13.09], [3.69, 12.51, 8.66], [13.27, 14.45, 13.51], [12.15, 7.82, 6.4], [9.06, 10.52, 3.22], [6.07, 4.27, 4.64], [14.14, 5.6, 11.59], [13.66, 14.93, 0.85], [14.86, 10.24, 6.03], [0.58, 8.23, 2.07], [5.94, 1.58, 8.04], [7.81, 2.77, 2.92], [0.23, 3.7, 2.29], [5.97, 4.05, 9.36], [9.77, 10.45, 8.31], [6.99, 14.57, 0.78], [7.68, 8.23, 5.09], [9.99, 13.41, 13.76], [9.62, 14.0, 10.88], [9.3, 4.76, 7.75], [10.12, 1.08, 1.13], [10.56, 8.39, 13.98], [15.05, 6.04, 5.57], [12.73, 10.54, 9.62], [8.74, 1.35, 5.16], [13.48, 6.89, 2.06], [5.76, 15.34, 11.82], [5.61, 14.24, 5.5], [12.16, 9.26, 0.74], [13.02, 11.68, 13.67], [9.23, 6.4, 3.69], [2.98, 4.26, 7.29], [6.3, 3.18, 14.17], [9.52, 7.82, 10.97], [12.35, 2.75, 0.89], [11.47, 1.95, 8.27], [0.31, 10.9, 13.98], [8.25, 2.87, 10.97], [12.24, 13.45, 10.0], [10.59, 4.94, 0.71], [15.12, 1.4, 6.2], [6.94, 7.7, 9.78], [2.52, 11.81, 4.39], [10.78, 12.24, 1.61], [4.48, 13.94, 1.64], [7.97, 5.23, 12.74], [8.78, 12.45, 5.31], [3.92, 1.91, 0.1], [6.48, 11.01, 10.68], [7.99, 6.96, 15.23], [9.74, 1.69, 13.3], [1.06, 14.56, 0.91], [2.88, 4.16, 3.02], [3.36, 4.83, 12.34], [1.61, 13.97, 12.06], [10.12, 14.55, 3.3], [14.03, 6.19, 14.37], [0.68, 8.33, 11.35], [0.64, 7.34, 8.66], [0.9, 11.82, 1.19], [12.89, 0.14, 4.9], [15.18, 13.44, 8.2], [5.94, 5.12, 0.73], [4.16, 9.41, 1.73], [13.15, 7.15, 9.12], [3.84, 8.03, 8.96], [2.76, 5.89, 14.78], [13.2, 11.2, 3.98], [14.02, 1.42, 10.76], [0.12, 11.24, 10.01], [8.99, 14.61, 7.74]]}}, "density": {"method": "The volume that VASP's r²SCAN+rVV10 gave after the learned potential's quench.", "known_error": "It was about 4% under the measured density in 32 chalcogenide glasses and films.", "g_per_cm3": 5.47}, "thermal_conductivity": {"method": "Calculated by the harmonic theory of Allen and Feldman, in r²SCAN+rVV10 without spin, by our plane-wave PAW DFT code. That relaxed the cell's atoms again at its volume, to 0.003 eV/Å, and found its force constants by perturbation theory, at 300 eV and Γ. They were interpolated to 4×4×4 wavevectors. The long-ranged forces of the Born charges are left out in this cell, where the filled and empty levels at that k-point, which may be a defect's, lie within 0.5 eV, and the levels there are smeared by 0.05 eV. A mode's diffusivity sums its couplings to the others by the heat flux, and we gave that sum's delta function a Gaussian's standard deviation of 0.26 meV, which is four spacings of the lower half of the modes. The modes have Bose–Einstein statistics, and the structure is frozen at every temperature. Anharmonicity, the long free paths of sound waves, any electrons' heat and a film's interfaces are left out.", "known_error": "It usually reads low, and it failed its check on changes. For about 35 chalcogenide glasses and films at room temperature, it gave a median of about 0.75 of the measured value, and 0.6 to 1.15 for eight in ten. Most bulk selenides read about 0.7, as did Ge₂Sb₂Te₅, the best-measured film, while one laboratory's films and two Te-rich glasses mostly read high. It followed the changes among bulk Ge–Ga–Se glasses, but among like tellurides it did worse than assuming none. Other temperatures are unchecked, and many such glasses soften or crystallise below 600 K.", "cautions": ["Some of these results are doubtful; see the notes after them."], "at_300_k_w_per_m_k": 0.136, "along_x_y_and_z_at_300_k_w_per_m_k": [0.142, 0.12, 0.146], "by_temperature_w_per_m_k": {"100 K": 0.129, "150 K": 0.133, "200 K": 0.135, "250 K": 0.135, "300 K": 0.136, "400 K": 0.136, "500 K": 0.136, "600 K": 0.137}, "notes_on_the_results": {"cautions": ["In this cell, some interpolated modes away from Γ are imaginary, and are left out."]}}, "run_times": ["r²SCAN+rVV10 relaxation, perturbation theory and Allen–Feldman sums in our DFT code (102 atoms): 3,329 s on 16 vCPUs (AMD EPYC)."]}